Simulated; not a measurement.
{"material": "amorphous SiO₂/largely crystalline HfO₂ with an oxide layer of 50% P and 50% Yb, at 3.6×10¹⁴ cations/cm²", "family": "thinner and thicker dipole layers between amorphous silica and largely crystalline hafnia", "design": {"dopant": "P", "codopant": "Yb", "share": 50, "cations": 4}, "added_cations_1e14_per_cm2": {"P": 1.81, "Yb": 1.81}, "method": "Learned potentials made this structure. NEP89 quenched the two films, and PET-MAD relaxed them, and then, with every mass set to 25 u, melted the middle of the stack at 5000 K, held it at 3200 K for 4.5 ps, cooled it to 1400 K in 9 ps and then to 100 K, and relaxed it. r²SCAN in VASP at 420 eV (PAW, Γ point, dipole correction) then relaxed it for up to 12 steps, towards 0.12 eV/Å. Atoms tagged 0 stayed where the potentials put them, and those tagged 2 moved as one body. A threshold shift is the vacuum step of a blank, which is the same stack with a layer of HfO₂, less this stack's. The learned potential is poor for open 4f shells, so it melted Lu in place of Yb, and only the DFT relaxation tells the two apart. There Yb is trivalent, with its 4f electrons held in the core, so their levels are left out of the gap. In trials with P alone, at eight cations a cell, no chain of bonds joined the silica to the hafnia in 3 of 16 cells. The shift of such a cell is that of two separate faces with the oxide between them, and not of a bonded gate stack. Our DFT code has no PAW file of Eu, Gd or Yb with 4f in the core, so VASP calculated these cells. The undoped ones are our DFT code's. The blank's layer has as many cations as this one. What HSE06 adds to the blank is taken from a blank with eight. No cell was tested for whether bonds still join the silica to the hafnia.", "check_against_measurements": "At this dose the method failed its check. With La, Al and Y, mean shifts from the blank were 0.165 V off, where predicting no shift gives 0.166, though the three came out in the measured order. From the stack with no layer, which wasn't the check's zero, they were 0.05 V off. The measured values were interpolated or scaled from other doses, and the other elements and quantities are unchecked at this one. No measured shift was compared for P. No measured shift was compared for Yb.", "limits": "There is no silicon channel, gate metal or fixed charge, and the layer was put at the interface by hand. The potentials have no explicit long-range electrostatics. PET-MAD's energies favour large dipoles more than r²SCAN's do, so it probably exaggerates differences between layers. The slab's free faces can set its gap. The melt's height is fixed by an assumed volume for each oxide, which the added thickness mostly repeats.", "note": "This is one small glass. Its step scatters from glass to glass by 0.6 to 1.2 V, depending on the layer, so only the mean of many is a prediction. A state's shares are of its weight inside VASP's PAW spheres, and another division would give other shares.", "zero_of_the_shifts": "The blank only adds HfO₂ to HfO₂, which should shift nothing, yet its vacuum step lies 0.21 ± 0.05 V from that of the stack with no layer, for an unknown cause. So the zero of these shifts is unsure by about that much, and those from the blank were mostly more negative than the measured ones. This layer's mean shift is negative from the blank and positive from the stack with no layer, so the calculation doesn't show which way it moves a threshold.", "threshold_shift_of_all_cells_V": {"mean": -0.205, "standard_error": 0.078, "cells": 126, "mean_from_the_stack_with_no_layer": 0.014}, "r2SCAN": {"vacuum_step_hafnia_less_silica_eV": -0.327, "slab_gap_eV": 4.393, "highest_filled_state_shares": {"O": 0.92, "Si": 0.0, "Hf": 0.08, "P": 0.0, "Yb": 0.0}, "lowest_empty_state_shares": {"O": 0.14, "Si": 0.0, "Hf": 0.85, "P": 0.0, "Yb": 0.0}, "threshold_shift_V": -1.002, "largest_force_left_eV_per_angstrom": 0.113, "dopants": {"P": {"effective_coordination_number": 3.79, "oxygen_bond_angstrom": 1.535, "share_of_its_oxygens_on_Si": 0.0, "share_of_its_oxygens_on_Hf": 0.5}, "Yb": {"effective_coordination_number": 5.18, "oxygen_bond_angstrom": 2.173, "share_of_its_oxygens_on_Si": 0.2, "share_of_its_oxygens_on_Hf": 0.5}}, "Si_O_Si_bridges": 47, "oxygens_on_one_Si": 2, "O_O_bonds": 0}, "structure_from_the_learned_potentials": {"cell_angstrom": [10.5, 10.5, 28.0], "elements": "O Si O O Si O O O Si O O O Si Si O O Si O O Si Si Si O O O O O O O Si Si O O Si O Si Si O Si O O O O O O O Si O O Si O Si O Si O Si O O O Si O O O Si O O Si Si O O O O O O Hf O O Hf O Hf O Hf O O Hf O O O O O O Hf O O Hf Hf O O Hf O Hf O O O O O O Hf Hf Hf O Hf O Hf Hf O Hf O O O O Hf O O O Hf Hf O O Hf O O O Hf O O Hf O O O Hf O O O O O P O O P O O O Yb Yb O", "tags": "111010011110011110000000011011011100110100001000111110100110100100001011222122221211212122112121111122112111112221121122112212211222121112221221111111111111", "positions_angstrom": [[0.376, 8.302, 12.392], [9.645, 9.327, 12.114], [5.947, 6.153, 9.174], [5.727, 4.44, 7.374], [4.06, 8.147, 11.779], [9.86, 3.636, 5.974], [4.069, 10.345, 7.713], [7.457, 7.798, 10.417], [1.978, 1.76, 10.985], [7.047, 3.981, 9.837], [5.577, 7.745, 12.457], [3.89, 1.062, 5.37], [5.192, 7.603, 6.158], [6.065, 1.042, 11.134], [0.72, 4.779, 9.722], [3.239, 5.731, 9.179], [1.637, 6.014, 9.247], [2.062, 2.992, 5.723], [9.553, 6.292, 6.132], [6.739, 4.906, 8.531], [4.602, 10.347, 6.167], [10.162, 10.208, 6.6], [0.714, 2.523, 7.91], [4.682, 3.587, 5.286], [3.867, 2.398, 7.629], [8.232, 8.574, 12.774], [1.655, 3.278, 11.508], [0.279, 1.008, 5.803], [8.904, 2.264, 9.205], [8.472, 8.622, 9.425], [3.622, 2.554, 6.009], [1.377, 7.253, 10.257], [4.957, 1.427, 12.246], [6.932, 8.496, 11.776], [6.201, 0.14, 6.335], [4.479, 6.776, 9.002], [1.299, 7.098, 11.874], [0.571, 1.302, 10.321], [4.22, 1.172, 8.655], [3.079, 1.4, 9.832], [7.399, 4.626, 5.398], [4.439, 8.884, 5.46], [8.222, 4.952, 7.845], [5.248, 6.187, 5.364], [5.582, 1.198, 9.563], [1.017, 6.368, 7.84], [5.783, 4.693, 5.781], [9.318, 7.638, 8.468], [0.669, 5.628, 12.206], [0.451, 4.324, 11.248], [3.868, 9.617, 12.327], [3.747, 0.6, 13.023], [2.33, 1.062, 12.383], [8.778, 4.847, 6.298], [6.488, 9.996, 11.398], [7.301, 9.563, 6.838], [8.658, 9.953, 6.059], [7.601, 0.465, 15.111], [2.879, 7.184, 12.339], [10.303, 7.266, 7.224], [7.404, 1.964, 11.396], [10.142, 0.188, 8.154], [4.367, 7.405, 7.529], [8.207, 3.031, 10.447], [7.586, 9.566, 8.44], [0.325, 8.695, 6.57], [10.347, 1.604, 8.921], [0.586, 2.57, 6.295], [9.422, 3.718, 11.332], [6.732, 8.081, 6.435], [9.382, 9.428, 10.506], [4.302, 7.921, 10.184], [8.879, 9.246, 20.7], [5.38, 6.523, 20.899], [1.88, 7.997, 22.285], [7.126, 10.41, 18.939], [3.622, 1.602, 22.708], [0.126, 0.161, 21.178], [5.373, 3.994, 20.702], [0.126, 5.41, 21.185], [10.456, 1.772, 15.464], [5.382, 7.997, 22.289], [3.45, 7.828, 18.704], [0.282, 8.788, 15.107], [7.128, 0.159, 21.186], [5.376, 6.918, 17.525], [7.126, 1.599, 22.714], [7.302, 5.102, 18.986], [0.13, 9.292, 22.652], [1.878, 6.523, 20.897], [9.037, 6.303, 14.588], [7.303, 6.355, 17.424], [1.876, 1.273, 20.893], [8.428, 3.814, 14.218], [8.874, 2.746, 22.29], [1.9, 9.115, 18.67], [4.058, 6.016, 15.409], [0.133, 5.153, 19.083], [6.997, 0.814, 17.022], [5.405, 1.997, 16.879], [1.874, 2.745, 22.286], [7.133, 9.293, 22.662], [2.873, 8.781, 14.826], [9.702, 0.177, 12.912], [3.629, 6.853, 22.708], [6.88, 5.333, 15.595], [6.689, 7.987, 15.387], [5.339, 8.784, 18.625], [1.903, 3.754, 18.542], [5.629, 6.681, 14.496], [0.126, 1.598, 22.71], [3.628, 5.41, 21.183], [8.879, 6.524, 20.898], [0.085, 6.332, 17.426], [8.891, 3.798, 18.618], [8.876, 1.276, 20.896], [0.017, 1.208, 17.27], [8.937, 7.593, 17.011], [3.632, 9.295, 22.66], [0.131, 6.851, 22.713], [3.485, 5.019, 18.896], [8.937, 8.999, 18.634], [5.385, 9.244, 20.703], [5.378, 1.272, 20.9], [7.218, 7.899, 18.828], [8.881, 7.997, 22.286], [7.127, 5.408, 21.187], [0.138, 2.686, 18.65], [1.757, 7.654, 16.77], [3.627, 0.159, 21.183], [7.117, 4.041, 22.663], [1.884, 9.244, 20.699], [0.196, 7.841, 18.811], [5.374, 2.747, 22.288], [9.059, 10.171, 17.013], [0.196, 10.406, 19.04], [3.464, 6.282, 17.297], [8.868, 3.996, 20.705], [7.131, 6.849, 22.714], [1.874, 3.994, 20.703], [3.833, 0.905, 16.647], [0.119, 4.041, 22.659], [3.623, 4.044, 22.66], [2.372, 2.117, 17.455], [1.687, 5.092, 17.024], [5.292, 9.92, 16.988], [1.67, 8.841, 15.664], [3.797, 0.836, 14.611], [8.423, 2.172, 17.552], [7.982, 5.245, 14.381], [3.554, 10.38, 18.943], [9.052, 5.052, 17.088], [6.961, 5.669, 13.269], [8.948, 1.745, 14.106], [8.601, 8.844, 15.136], [1.74, 10.089, 16.719]]}, "structure_after_r2SCAN": {"cell_angstrom": [10.5, 10.5, 28.0], "elements": "O Si O O Si O O O Si O O O Si Si O O Si O O Si Si Si O O O O O O O Si Si O O Si O Si Si O Si O O O O O O O Si O O Si O Si O Si O Si O O O Si O O O Si O O Si Si O O O O O O Hf O O Hf O Hf O Hf O O Hf O O O O O O Hf O O Hf Hf O O Hf O Hf O O O O O O Hf Hf Hf O Hf O Hf Hf O Hf O O O O Hf O O O Hf Hf O O Hf O O O Hf O O Hf O O O Hf O O O O O P O O P O O O Yb Yb O", "tags": "111010011110011110000000011011011100110100001000111110100110100100001011222122221211212122112121111122112111112221121122112212211222121112221221111111111111", "positions_angstrom": [[0.434, 8.27, 12.318], [9.711, 9.294, 12.044], [5.954, 6.157, 9.16], [5.727, 4.44, 7.374], [4.107, 8.068, 11.778], [9.86, 3.636, 5.974], [4.069, 10.345, 7.713], [7.476, 7.769, 10.395], [1.99, 1.72, 10.999], [7.039, 3.964, 9.823], [5.636, 7.66, 12.426], [3.89, 1.062, 5.37], [5.192, 7.603, 6.158], [6.086, 1.0, 11.119], [0.792, 4.715, 9.712], [3.265, 5.698, 9.148], [1.663, 5.97, 9.223], [2.062, 2.992, 5.723], [9.553, 6.292, 6.132], [6.739, 4.906, 8.531], [4.602, 10.347, 6.167], [10.162, 10.208, 6.6], [0.714, 2.523, 7.91], [4.682, 3.587, 5.286], [3.867, 2.398, 7.629], [8.315, 8.525, 12.715], [1.656, 3.225, 11.548], [0.279, 1.008, 5.803], [8.897, 2.247, 9.188], [8.47, 8.614, 9.411], [3.622, 2.554, 6.009], [1.411, 7.206, 10.231], [4.97, 1.361, 12.231], [6.973, 8.457, 11.767], [6.201, 0.14, 6.335], [4.479, 6.776, 9.002], [1.346, 7.043, 11.844], [0.586, 1.29, 10.309], [4.22, 1.172, 8.655], [3.089, 1.391, 9.835], [7.399, 4.626, 5.398], [4.439, 8.884, 5.46], [8.222, 4.952, 7.845], [5.248, 6.187, 5.364], [5.59, 1.166, 9.552], [1.017, 6.368, 7.84], [5.783, 4.693, 5.781], [9.318, 7.638, 8.468], [0.691, 5.593, 12.184], [0.472, 4.282, 11.24], [3.9, 9.541, 12.277], [3.78, 0.502, 13.002], [2.362, 0.984, 12.374], [8.778, 4.847, 6.298], [6.528, 9.958, 11.393], [7.301, 9.563, 6.838], [8.658, 9.953, 6.059], [7.744, 0.099, 15.023], [2.929, 7.082, 12.299], [10.303, 7.266, 7.224], [7.409, 1.936, 11.368], [10.142, 0.188, 8.154], [4.367, 7.405, 7.529], [8.204, 3.018, 10.434], [7.586, 9.566, 8.44], [0.325, 8.695, 6.57], [10.347, 1.604, 8.921], [0.586, 2.57, 6.295], [9.432, 3.722, 11.266], [6.732, 8.081, 6.435], [9.411, 9.414, 10.455], [4.32, 7.903, 10.177], [9.041, 8.705, 20.524], [5.542, 5.982, 20.724], [2.043, 7.457, 22.11], [7.312, 9.88, 18.798], [3.784, 1.061, 22.533], [0.288, -0.38, 21.003], [5.535, 3.453, 20.527], [0.289, 4.869, 21.01], [10.605, 1.41, 15.419], [5.544, 7.456, 22.114], [3.601, 7.329, 18.528], [0.468, 8.362, 14.962], [7.29, -0.382, 21.011], [5.534, 6.442, 17.346], [7.288, 1.058, 22.538], [7.458, 4.574, 18.835], [0.292, 8.752, 22.477], [2.04, 5.982, 20.722], [9.125, 6.087, 14.396], [7.446, 5.85, 17.326], [2.038, 0.733, 20.718], [8.573, 3.609, 14.008], [9.036, 2.205, 22.114], [2.047, 8.603, 18.512], [4.168, 5.65, 15.239], [0.28, 4.663, 18.905], [7.129, 0.331, 16.914], [5.567, 1.537, 16.839], [2.036, 2.204, 22.111], [7.295, 8.752, 22.487], [3.071, 8.432, 14.735], [9.823, 0.161, 12.789], [3.791, 6.312, 22.533], [7.014, 5.054, 15.403], [6.792, 7.708, 15.211], [5.492, 8.268, 18.465], [2.043, 3.296, 18.393], [5.714, 6.415, 14.365], [0.288, 1.057, 22.534], [3.79, 4.869, 21.008], [9.041, 5.983, 20.723], [0.232, 5.843, 17.253], [9.064, 3.312, 18.457], [9.039, 0.735, 20.721], [0.143, 0.714, 17.168], [9.063, 7.097, 16.875], [3.794, 8.754, 22.485], [0.293, 6.31, 22.538], [3.64, 4.523, 18.724], [9.08, 8.492, 18.478], [5.547, 8.703, 20.528], [5.54, 0.731, 20.724], [7.366, 7.383, 18.685], [9.043, 7.456, 22.111], [7.289, 4.868, 21.012], [0.29, 2.203, 18.5], [1.918, 7.196, 16.596], [3.789, -0.381, 21.008], [7.279, 3.5, 22.488], [2.046, 8.704, 20.524], [0.358, 7.335, 18.624], [5.536, 2.206, 22.113], [9.204, 9.681, 16.87], [0.343, 9.884, 18.89], [3.613, 5.802, 17.141], [9.03, 3.455, 20.53], [7.293, 6.308, 22.539], [2.036, 3.453, 20.528], [3.99, 0.46, 16.619], [0.281, 3.5, 22.484], [3.785, 3.504, 22.485], [2.557, 1.66, 17.389], [1.838, 4.634, 16.866], [5.453, 9.46, 16.878], [1.845, 8.417, 15.54], [3.866, 0.592, 14.594], [8.557, 1.684, 17.443], [8.082, 5.018, 14.18], [3.698, 9.873, 18.773], [9.195, 4.568, 16.915], [7.052, 5.453, 13.089], [9.035, 1.518, 14.136], [8.759, 8.4, 15.032], [1.871, 9.636, 16.616]]}, "run_times": ["melt and quench of 2 cells with the learned potential PET-MAD, 64 runs (156 atoms): 1,892 to 5,159 s each on 4 vCPUs (AMD EPYC, Intel Xeon).", "r²SCAN relaxation in VASP, 128 runs (156 atoms): 728 to 9,802 s each on 16 vCPUs (AMD EPYC, Intel Xeon).", "HSE06 single point in VASP, 4 runs (156 atoms): 1,035 to 1,265 s each on 16 vCPUs (AMD EPYC, Intel Xeon)."]}